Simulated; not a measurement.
{"title": "On fluorinated α-Al₂O₃(0001), with 15.3 F per nm², one Al atom takes 2 Br in exchange for the surface's halide", "sort": "ligand exchange", "process": "A model of a step in thermal atomic layer etching. Materials and reagents are varied systematically, so this pair needn't be a known or workable etch.", "surface": "fluorinated α-Al₂O₃(0001), with 15.3 F per nm². The reacting atom is one of the top Al atoms, chosen for its bonds to F. It starts with 3 O and 3 F as neighbours, of which no F is terminal.", "notation": "Each energy is that of its equation's right side less the left, so it's negative where energy is released. What isn't in square brackets is a gas.", "series": [{"series": "On fluorides and fluorinated surfaces, a metal atom takes 2 Br in exchange for the surface's halide", "what_changes": "the surface", "here": "fluorinated α-Al₂O₃(0001), with 15.3 F per nm²"}, {"series": "On surfaces of Al₂O₃ that end in a halide, a metal atom takes 2 Br in exchange for the surface's halide", "what_changes": "the face or the site", "here": "fluorinated α-Al₂O₃(0001), with 15.3 F per nm²"}, {"series": "On fluorinated α-Al₂O₃(0001), with 15.3 F per nm², one Al atom takes 2 of an anionic ligand in exchange for the surface's halide", "what_changes": "the ligand", "here": "Br"}, {"series": "On fluorinated α-Al₂O₃(0001), with 15.3 F per nm², one Al atom takes one Br after another", "what_changes": "their number", "here": 2}], "method": {"slab": "The slab was cut from the bulk crystal, with 4 Al–O₃–Al layers, of which the lowest is held. Each outer Al and its three O were replaced by three F. Its back has the same ending, which is held too. For this record DFT relaxed all but the 28 held atoms of the slab's 126 (Al₄₂O₄₂F₄₂), in a periodic cell of 12.58 by 12.58 Å at 120° (1.37 nm²) that is 25 Å high.", "dft": "Plane-wave PAW DFT in our DFT code, with a cutoff of 570 eV (around which the plane waves fade out), the Γ point alone, Gaussian smearing of 0.02 eV and a dipole correction. Each gas is one molecule in a box, at the same cutoff. Structures were converged on r²SCAN+rVV10's own forces, to 0.03 eV/Å unless a doubt says otherwise, by our optimiser, in which a learned potential only chooses the next point. Each energy is then a single point with a search for lower electronic states, magnetic ones included. The values in HSE06-D3(BJ), rev-vdW-DF2, RPBE and ωB97M-V are such single points on r²SCAN+rVV10's structures, and not those methods' own minima or saddles. RPBE has no dispersion term, so can put a state that dispersion binds, as it does a large adsorbed molecule, far too high.", "search": "Each changed surface was searched with the potential PET-MAD-S 1.6, learned from r²SCAN without spin, with D3(BJ) added, in 144 to 480 relaxations from random starts, short hot dynamics, ligands placed anew and hops of anions. Only forms in which every ligand is whole and bonded to the reacting atom, and no other metal atom has moved by over 1.6 Å, were counted. Those counts include a deeper search, from new starts and with more moves of anions, for the surface with 2 Br on its Al atom and 2 F fewer and the surface without its Al atom and 3 F. The vacancy was also searched without the limit on moves, which gained 0.1 eV at most. More starts were then made from these states' forms and their relatives' (with other ligands, or more or fewer, on this slab or a like one), and most were first relaxed and ranked with a second learned potential. Such a start led DFT to the given form of [the surface with 2 Br on its Al atom and 2 F fewer]. This record's counts and times leave out that ranking, and the starts that weren't kept. Molecules' shapes and spins were searched with the learned potential OrbMol-v2. DFT relaxed the lowest one or few of each, and its own lowest is given. A lower form may exist."}, "known_errors": ["This sort missed our check against the temperatures at which chlorosilanes and TiCl₄ begin to etch fluoride powders, which tests only an order. Over 17 cases, the energy of an atom's whole removal from one flat face in r²SCAN+rVV10 put 28 of 38 like pairs (74%) in the measured order, where the mark was 75% and chance gives 50%. Those cases rest on seven slabs, and no other ligand or sort of surface was tested.", "A search with twice the effort and another seed led DFT to a form of one of the changed surfaces over 0.1 eV lower in 11 of 46 repeated cases (by up to 1.33 eV). Those repeats were made without any deeper search. On halides, slabs with 1.5 to 2.1 times the atoms changed 12 cases' energies by 0.076 eV on average (2.1% of their mean size), and by at most 0.22. VASP, on the same structures and where it found the same total moments, changed 26 cases' energies by 0.035 eV on average (1.3% of their mean size), and by at most 0.18. A finer k-mesh changed 24 cases' energies by 0.007 eV on average (0.2% of their mean size), and by at most 0.08.", "With two or more ligands on the atom, one search alone can miss a far lower form. ", "Molecules and crystals passed our check of the changes between like cases, against measured or tabulated enthalpies, which include the vibrations that these energies lack. r²SCAN+rVV10's mean errors, with their shares of the enthalpies' mean size, were 0.17 eV (5%) for 19 sublimations of halides, 0.10 eV (9%) for 13 gaseous dimers and adducts, 0.31 eV (33%) for 9 gas reactions that each exchange two to four F for Cl (half of it from InF₃ alone) and 0.33 eV (35%) for 4 reactions that form gaseous acetylacetonates. In the first two groups its values mostly lie above the enthalpies. On r²SCAN+rVV10's structures the four shares were 4, 8, 50 and 52% in HSE06-D3(BJ); 11, 10, 39 and 46% in rev-vdW-DF2; 43, 42, 41 and 53% in RPBE; 4, 5, 35 and 24% in ωB97M-V.", "Energies are electronic ones, extrapolated to no smearing, with no zero-point, thermal or entropy terms and no spin–orbit coupling. They hold for this slab and coverage, and the slab's size wasn't varied for this case.", "These are differences between minima. No barrier was calculated, nor any decomposition of the ligands, and each gas is the one written molecule, though some would condense or form larger ones."], "doubts": ["Its metal atoms are sixfold, under a closed layer of bridging F, so it's probably far less reactive than a rough fluorinated surface."], "values": [{"quantity": "energy to take up the last ligand from its acid", "definition": "[the surface with 1 Br on its Al atom and 1 F fewer] + HBr → [the surface with 2 Br on its Al atom and 2 F fewer] + HF", "eV": {"r²SCAN+rVV10": 1.66, "HSE06-D3(BJ)": 1.55, "rev-vdW-DF2": 1.35, "RPBE": 0.78, "ωB97M-V": 1.59}, "agreement": "The 4 methods with dispersion agree on the sign, and span 0.31 eV, or 19% of r²SCAN+rVV10's value. RPBE, without dispersion, has the same sign as r²SCAN+rVV10."}, {"quantity": "energy for the atom to leave with its ligands", "definition": "[the surface with 2 Br on its Al atom and 2 F fewer] → [the surface without its Al atom and 3 F] + AlFBr₂", "eV": {"r²SCAN+rVV10": 2.19, "HSE06-D3(BJ)": 2.16, "rev-vdW-DF2": 1.74, "RPBE": 0.43, "ωB97M-V": 2.18}, "agreement": "The 4 methods with dispersion agree on the sign, and span 0.45 eV, or 21% of r²SCAN+rVV10's value. RPBE, without dispersion, has the same sign as r²SCAN+rVV10."}, {"quantity": "energy for the atom to leave as its plain halide", "definition": "[the starting surface] → [the surface without its Al atom and 3 F] + AlF₃", "eV": {"r²SCAN+rVV10": 4.86, "HSE06-D3(BJ)": 4.6, "rev-vdW-DF2": 4.01, "RPBE": 2.45, "ωB97M-V": 4.67}, "agreement": "The 4 methods with dispersion agree on the sign, and span 0.85 eV, or 17% of r²SCAN+rVV10's value. RPBE, without dispersion, has the same sign as r²SCAN+rVV10."}, {"quantity": "energy of the whole removal from this site", "definition": "[the starting surface] + 2 HBr → [the surface without its Al atom and 3 F] + AlFBr₂ + 2 HF", "eV": {"r²SCAN+rVV10": 5.3, "HSE06-D3(BJ)": 4.87, "rev-vdW-DF2": 4.5, "RPBE": 2.84, "ωB97M-V": 5.1}, "agreement": "The 4 methods with dispersion agree on the sign, and span 0.80 eV, or 15% of r²SCAN+rVV10's value. RPBE, without dispersion, has the same sign as r²SCAN+rVV10."}, {"quantity": "dimerisation energy of the product", "definition": "2 AlFBr₂ → (AlFBr₂)₂", "eV": {"r²SCAN+rVV10": -2.03, "HSE06-D3(BJ)": -1.92, "rev-vdW-DF2": -1.73, "RPBE": -1.34, "ωB97M-V": -1.95}, "agreement": "The 4 methods with dispersion agree on the sign, and span 0.30 eV, or 15% of r²SCAN+rVV10's value. RPBE, without dispersion, has the same sign as r²SCAN+rVV10."}, {"quantity": "energy to take up the last ligand from another reagent", "definition": "[the surface with 1 Br on its Al atom and 1 F fewer] + SiBr₄ → [the surface with 2 Br on its Al atom and 2 F fewer] + SiFBr₃", "eV": {"r²SCAN+rVV10": 1.11, "HSE06-D3(BJ)": 1.14, "rev-vdW-DF2": 0.87, "RPBE": 0.33, "ωB97M-V": 1.05}, "agreement": "The 4 methods with dispersion agree on the sign, and span 0.27 eV, or 24% of r²SCAN+rVV10's value. RPBE, without dispersion, has the same sign as r²SCAN+rVV10."}, {"quantity": "energy of the whole removal from this site by that reagent", "definition": "[the starting surface] + 2 SiBr₄ → [the surface without its Al atom and 3 F] + AlFBr₂ + 2 SiFBr₃", "eV": {"r²SCAN+rVV10": 4.2, "HSE06-D3(BJ)": 4.07, "rev-vdW-DF2": 3.54, "RPBE": 1.92, "ωB97M-V": 4.03}, "agreement": "The 4 methods with dispersion agree on the sign, and span 0.66 eV, or 16% of r²SCAN+rVV10's value. RPBE, without dispersion, has the same sign as r²SCAN+rVV10."}], "notes": ["In the search for the surface with 2 Br on its Al atom and 2 F fewer, the learned potential met a form 0.27 eV below the given one, in which a ligand was no longer bonded to the reacting atom, and which DFT didn't calculate. That form was passed over, so the state may be metastable.", "With 2 Br, 1 of the surface's own O has changed site. That state's energy includes this, on which the methods can differ much.", "With 2 Br, the Al atom has moved 2.7 Å from its site, and is already partly removed."], "states": {"about": "All of these are r²SCAN+rVV10's, unless a key names another method. An atom's number is its place in the cell, and a bonded neighbour is any atom within about 1.3 times the sum of the covalent radii. A slab's gap and edges are those of the whole thin slab at its k-points, surface states and underside included, so they aren't the material's own. Where a molecule has no bound empty level, its LUMO is a state of its box. The dipole is the whole cell's, and is positive where its positive end is on top. Numbers differ from state to state. Positions are those of the reacting atom, its ligands and their bonded neighbours, or of the atoms around a vacancy, with the vacuum along +z.", "each": [{"state": "the starting surface", "formula": "Al₄₂O₄₂F₄₂", "bonded_neighbours_Å": {"Al104": "F113 1.76, F116 1.76, F120 1.76, O79 1.92, O74 1.92, O73 1.92"}, "bonds_that_tie_it_to_the_surface_Å": {"Al104": [1.76, 1.76, 1.76, 1.92, 1.92, 1.92]}, "bader_charges_e": {"Al104": 2.62}, "gap_eV": {"r²SCAN+rVV10": 7.71, "HSE06-D3(BJ)": 8.7}, "band_edges_from_the_vacuum_eV": {"r²SCAN+rVV10": {"highest_filled": -9.32, "lowest_empty": -1.61}, "HSE06-D3(BJ)": {"highest_filled": -10.19, "lowest_empty": -1.5}}, "dipole_e_Å": -0.04, "positions_Å": "O73 1.11 0.96 10.24; O74 0.28 -1.44 10.24; O79 -1.39 0.48 10.24; Al104 0.00 0.00 11.48; F113 1.52 -0.31 12.31; F116 -1.03 -1.15 12.31; F120 -0.49 1.47 12.31"}, {"state": "the surface with 1 Br on its Al atom and 1 F fewer", "formula": "Al₄₂O₄₂BrF₄₁", "bonded_neighbours_Å": {"Al104": "F116 1.76, F113 1.78, O74 1.92, O73 1.94, O79 1.94, Br126 2.34"}, "bonds_that_tie_it_to_the_surface_Å": {"Al104": [1.76, 1.78, 1.92, 1.94, 1.94]}, "ligands'_bonds_to_metal_atoms_Å": ["Br: Br126–Al92 2.57, Br126–Al104 2.34"], "rise_from_its_starting_place_Å": 0.06, "bader_charges_e": {"Al104": 2.58, "Br126": -0.76}, "gap_eV": {"r²SCAN+rVV10": 6.32, "HSE06-D3(BJ)": 7.06}, "dipole_e_Å": -0.06}, {"state": "the surface with 2 Br on its Al atom and 2 F fewer", "formula": "Al₄₂O₄₂Br₂F₄₀", "other_starts_relaxed_by_dft_lie_higher_by_eV": [0.14, 0.5, 0.65], "bonded_neighbours_Å": {"Al104": "O74 1.75, F113 1.75, Br125 2.23, Br126 2.31"}, "bonds_that_tie_it_to_the_surface_Å": {"Al104": [1.75, 1.75]}, "ligands'_bonds_to_metal_atoms_Å": ["Br: Br125–Al104 2.23", "Br: Br126–Al96 2.91, Br126–Al104 2.31"], "rise_from_its_starting_place_Å": 1.9, "bader_charges_e": {"Al104": 2.51, "Br125": -0.79, "Br126": -0.77, "sum over the ligands": -1.55}, "gap_eV": {"r²SCAN+rVV10": 5.93, "HSE06-D3(BJ)": 6.63}, "band_edges_from_the_vacuum_eV": {"r²SCAN+rVV10": {"highest_filled": -7.9, "lowest_empty": -1.97}, "HSE06-D3(BJ)": {"highest_filled": -8.45, "lowest_empty": -1.82}}, "dipole_e_Å": -0.08, "positions_Å": "O74 0.44 -3.06 12.31; Al96 -0.94 -2.66 11.22; Al104 0.88 -1.74 13.38; F113 1.63 -0.54 12.35; Br125 1.97 -2.10 15.28; Br126 -1.20 -0.74 13.39"}, {"state": "HBr", "formula": "HBr", "bonded_neighbours_Å": {"H1": "Br2 1.42"}, "bader_charges_e": {"H1": 0.13, "Br2": -0.13}}, {"state": "HF", "formula": "HF", "bonded_neighbours_Å": {"H1": "F2 0.92"}, "bader_charges_e": {"H1": 0.72, "F2": -0.72}}, {"state": "the surface without its Al atom and 3 F", "formula": "Al₄₁O₄₂F₃₉", "bonded_neighbours_Å": {"O74": "Al96 1.75, Al70 1.79, Al62 1.88", "O79": "Al92 1.75, Al69 1.79, Al62 1.88", "O73": "Al95 1.75, Al67 1.79, Al62 1.88", "Al96": "O74 1.75, O78 1.82, O83 1.86, F112 1.85, F118 1.86", "Al92": "O79 1.75, O76 1.82, O82 1.86, F106 1.85, F116 1.86", "Al95": "O73 1.75, O81 1.82, O88 1.86, F115 1.85, F111 1.86", "F116": "Al103 1.78, Al92 1.86", "F111": "Al99 1.78, Al95 1.86"}, "gap_eV": {"r²SCAN+rVV10": 6.72, "HSE06-D3(BJ)": 7.78}, "dipole_e_Å": 0.28, "positions_Å": "O73 7.45 11.89 10.23; O74 6.58 9.39 10.23; O79 4.84 11.39 10.23; Al92 4.46 12.93 10.98; Al95 8.96 11.46 10.98; Al96 5.44 8.29 10.98; F111 8.82 12.80 12.26; F116 3.37 12.13 12.26"}, {"state": "AlFBr₂", "formula": "AlBr₂F", "bonded_neighbours_Å": {"Al1": "F2 1.63, Br4 2.22, Br3 2.22"}, "bader_charges_e": {"Al1": 2.44, "F2": -0.88, "Br3": -0.78, "Br4": -0.78}, "homo_lumo_gap_eV": {"r²SCAN+rVV10": 5.91, "HSE06-D3(BJ)": 6.46}, "positions_Å": "Al1 8.28 8.24 7.87; F2 8.94 8.61 6.42; Br3 7.07 6.40 8.06; Br4 8.64 9.60 9.58"}, {"state": "AlF₃", "formula": "AlF₃", "bonded_neighbours_Å": {"Al1": "F4 1.63, F3 1.63, F2 1.63"}, "bader_charges_e": {"Al1": 2.6, "F4": -0.87}}, {"state": "(AlFBr₂)₂", "formula": "Al₂Br₄F₂", "bonded_neighbours_Å": {"Al1": "F6 1.81, F2 1.81, Br3 2.22, Br4 2.22", "Al5": "F2 1.81, F6 1.81, Br7 2.22, Br8 2.22"}, "bader_charges_e": {"Al1": 2.48, "Al5": 2.48, "F6": -0.91, "Br8": -0.78}}, {"state": "SiBr₄", "formula": "SiBr₄", "bonded_neighbours_Å": {"Si1": "Br4 2.19, Br3 2.19, Br5 2.19, Br2 2.19"}, "bader_charges_e": {"Si1": 2.72, "Br5": -0.68}}, {"state": "SiFBr₃", "formula": "SiBr₃F", "bonded_neighbours_Å": {"Si1": "F2 1.58, Br3 2.18, Br4 2.18, Br5 2.18"}, "bader_charges_e": {"Si1": 2.94, "F2": -0.86, "Br5": -0.69}}]}, "run_times": ["r²SCAN+rVV10 relaxation in our DFT code, with the learned potential PET-MAD choosing the steps, 8 runs (122 to 126 atoms): 31 to 114 s each on 16 vCPUs (AMD EPYC, AMD EPYC 9755, Intel Xeon).", "r²SCAN+rVV10 single point in our DFT code, with a search for lower electronic states, 8 runs (122 to 126 atoms): 44 to 123 s each on 16 vCPUs (AMD EPYC, AMD EPYC 9755, Intel Xeon).", "search for low forms with the learned potential PET-MAD and D3(BJ), 7 runs (122 to 126 atoms): 962 to 4,270 s each on 16 vCPUs (AMD EPYC, Intel Xeon).", "search for low forms with the learned potential PET-MAD and D3(BJ) (126 atoms): 1,660 s on 32 vCPUs (Intel Xeon).", "rev-vdW-DF2 single point in our DFT code, with a search for lower electronic states, 5 runs (122 to 126 atoms): 33 to 85 s each on 16 vCPUs (AMD EPYC, AMD EPYC 9755, Intel Xeon).", "RPBE single point in our DFT code, with a search for lower electronic states, 5 runs (122 to 126 atoms): 27 to 42 s each on 16 vCPUs (AMD EPYC, AMD EPYC 9755).", "HSE06-D3(BJ) single point in our DFT code, with a search for lower electronic states, 3 runs (122 to 126 atoms): 11 to 13 s each on one H200.", "ωB97M-V single point in our DFT code, with a search for lower electronic states, 3 runs (122 to 126 atoms): 25 to 26 s each on one H200.", "HSE06-D3(BJ) single point in our DFT code, with a search for lower electronic states (126 atoms): 344 s on 16 vCPUs (Intel Xeon).", "ωB97M-V single point in our DFT code, with a search for lower electronic states (126 atoms): 686 s on 16 vCPUs (Intel Xeon).", "HSE06-D3(BJ) single point in our DFT code, with a search for lower electronic states (126 atoms): 13 s on one H100.", "ωB97M-V single point in our DFT code, with a search for lower electronic states (126 atoms): 23 s on one H100.", "search for a molecule's low forms with the learned potential OrbMol-v2, 7 runs (2 to 7 atoms): 8 to 21 s each on 8 vCPUs (AMD EPYC, Intel Xeon).", "r²SCAN+rVV10 relaxation of a molecule in our DFT code, with the learned potential OrbMol-v2 choosing the steps, 7 runs (2 to 8 atoms): 12 to 32 s each on 16 vCPUs (AMD EPYC).", "r²SCAN+rVV10 single point of a molecule in our DFT code, with a search for lower electronic states, 6 runs (2 to 5 atoms): 29 to 55 s each on 8 vCPUs (AMD EPYC).", "rev-vdW-DF2 single point of a molecule in our DFT code, with a search for lower electronic states, 6 runs (2 to 5 atoms): 18 to 45 s each on 8 vCPUs (AMD EPYC).", "RPBE single point of a molecule in our DFT code, with a search for lower electronic states, 6 runs (2 to 5 atoms): 9 to 19 s each on 8 vCPUs (AMD EPYC).", "HSE06-D3(BJ) single point of a molecule in our DFT code, with a search for lower electronic states, 4 runs (2 to 4 atoms): 19 to 47 s each on 8 vCPUs (AMD EPYC).", "ωB97M-V single point of a molecule in our DFT code, with a search for lower electronic states, 4 runs (2 to 4 atoms): 59 to 135 s each on 8 vCPUs (AMD EPYC, Intel Xeon).", "r²SCAN+rVV10 single point of a molecule in our DFT code, with a search for lower electronic states (8 atoms): 63 s on 16 vCPUs (AMD EPYC).", "rev-vdW-DF2 single point of a molecule in our DFT code, with a search for lower electronic states (8 atoms): 29 s on 16 vCPUs (AMD EPYC).", "RPBE single point of a molecule in our DFT code, with a search for lower electronic states (8 atoms): 24 s on 16 vCPUs (AMD EPYC).", "HSE06-D3(BJ) single point of a molecule in our DFT code, with a search for lower electronic states, 3 runs (5 to 8 atoms): 8 to 11 s each on one H200.", "ωB97M-V single point of a molecule in our DFT code, with a search for lower electronic states, 2 runs (5 to 8 atoms): 14 to 17 s each on one H200.", "ωB97M-V single point of a molecule in our DFT code, with a search for lower electronic states (5 atoms): 17 s on one H100."]}